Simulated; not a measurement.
{"formula": "BaAlSiH", "space_group": "P3m1", "property": "surface energy and band edges", "of": {"face": "(0 0 0 1)", "terminations": ["Al, with Si at 0.42 Å beneath it as cut", "H, with Ba at 0.70 Å beneath it as cut"]}, "method": {"name": "r²SCAN on a slab", "program": "dft"}, "notes": ["The cut breaks 6.2 Al–H (1.73 Å) bonds per nm², besides 18.6 Ba–Al (3.48 Å) contacts, for the two new faces together.", "The slab's two sides differ, so its energy and stress are their means, and any pair of numbers is in the order of the terminations.", "The slab is bare and stoichiometric. A learned potential (PET-OMat) chose its cut."], "caution": "Some of these results are doubtful; see the notes after them.", "structure": {"cell": {"a": 4.318, "c": 5.257}, "sites": [["Ba", "1a", 0, 0, 0], ["Al", "1b", "1/3", "2/3", 0.4622], ["Si", "1c", "2/3", "1/3", 0.5419], ["H", "1b", "1/3", "2/3", 0.1338]], "relaxed_in": "r²SCAN", "starting_structure": "a calculated one from the Materials Project", "slab": {"atoms": 16, "thickness_A": 21.0, "surface_cell": {"a": 4.32, "b": 4.32, "gamma": 120.0}}}, "values": {"mean_surface_energy_J_per_m2": null, "ionisation_energy_eV": null, "electron_affinity_eV": null}, "ground_state": {"method": "r²SCAN", "program": "dft", "energy_above_hull_meV_per_atom": 0, "magnetic_order": "none"}, "notes_on_the_results": {"notes": ["Those differ slightly, which adds to the error of any difference between the runs, and can by itself fail a check.", "As cut, the slab has an electric field inside, from a polar cut or from charge that passes between its sides, and it wasn't relaxed. Another termination of this face needn't have one. Such a field tilts a slab's levels, and makes its energy depend on its thickness. So its figures are unreliable, and none is given as a value.", "The remaining notes are on the crystal's structure and ground state.", "At its size, the gap in r²SCAN is typically 20 to 40% too narrow, by our tests, and can be under half the real one."], "on_the_method": {"known_error": "None applies, since it gives no value."}}, "run_times": {"this_property": ["The learned potential PET-OMat, first guess at the structure, which DFT may not use (4 atoms): 7 s on 4 vCPUs (AMD EPYC).", "The learned potential PET-OMat, screening and relaxations of candidate slabs, 5 runs (at most 128 atoms): from 25 s (1 face) to 2.7 min (13 faces) on 16 vCPUs (AMD EPYC), summing to 4.8 min.", "r²SCAN single point, 19 runs: from 6 s (4 atoms, 120 k-points) to 91 s (4 atoms, 2,288 k-points) on 4 vCPUs (Intel Xeon), summing to 11 min.", "r²SCAN single point, 12 runs: from 12 s (16 atoms, 169 k-points, cell with vacuum) to 1.9 min (56 atoms, 65 k-points, cell with vacuum) on 16 vCPUs (Intel Xeon), summing to 10 min.", "r²SCAN single point, 2 runs (32 atoms, cell with vacuum): 31 s (15 k-points) and 2.5 min (104 k-points) on 16 vCPUs (Intel Xeon).", "r²SCAN relaxation in a fixed cell, 7 runs (cell with vacuum): from 13 s (16 atoms, 16 k-points, 6 steps) to 61 s (40 atoms, 15 k-points, 6 steps) on 16 vCPUs, summing to 4.7 min.", "r²SCAN single point with band energies, 2 runs (cell with vacuum): 25 s (24 atoms, 42 k-points, bands at 33 k-points) and 96 s (40 atoms, 24 k-points, bands at 29 k-points) on 16 vCPUs (Intel Xeon).", "r²SCAN single point with band energies, 2 runs (4 atoms, bands at 1 k-point): 5 s (100 k-points) and 6 s (240 k-points) on 4 vCPUs (Intel Xeon).", "HSE06 single point with band energies (4 atoms, 240 k-points, bands at 4 k-points): 49 s on 16 vCPUs (Intel Xeon).", "HSE06 single point, 3 runs (cell with vacuum): from 35 s (16 atoms, 16 k-points) to 55 s (28 atoms, 12 k-points) on 16 vCPUs (Intel Xeon), summing to 2.2 min.", "Together these used 8.2 vCPU-hours.", "These runs were for 7 cuts of its faces together."]}}